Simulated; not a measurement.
{"step": "Cu(Me-amd)* → Cu(CH3NC(CH3)NCH2)* + H*", "covered_by": "CH3*, 10 in the cell, or 6.8 a nm²", "abbreviations": {"Me-amd": "N,N'-dimethylacetamidinate, C4H9N2"}, "face": "θ-CuAl₂(001)", "about": "Part of a network of reactions for the thermal atomic layer deposition of CuAl2 on itself. The slab was cut from the crystal at rev-vdW-DF2's lattice (a = 6.044, c = 4.870 Å), and is 7.1 Å thick, with its lowest 55% of atoms held and Al outermost. In rev-vdW-DF2 it had the lowest surface energy of 29 endings of 9 low-index faces that aren't polar, each in its smallest cell, at chemical potentials midway between those of the film's equilibria with its two neighbouring solids. In rev-vdW-DF2's tests of this slab with Cl, CO and an adatom, a finer k-mesh than the energies' moved an energy of adsorption by up to 0.07 eV (5.8%), a wider cell (where the site was the same) by 0.02 eV (1.8%), and more held layers by 0.10 eV (8.0%), where the percentages are of those energies' mean size. The film is taken to be this form of the crystal, though it may grow in another, or be amorphous.", "method": "Plane-wave PAW DFT in our DFT code. rev-vdW-DF2 made the structures and vibrations, from starts that learned potentials proposed, and r²SCAN+rVV10, optB88-vdW and RPBE are single points on those structures. optB88-vdW is close kin to rev-vdW-DF2, so their agreement shows little. RPBE has no dispersion, so it binds large fragments too weakly, to the slab and to each other. A star marks what is adsorbed. Energies are electronic, with no zero-point energy unless they say so. PET-MAD ran with D3 dispersion. The slab is Al64Cu24, with its lowest 48 atoms held, in a cell of 1.46 nm² by 25 Å, with a dipole correction. Its k-mesh is 3×3 for structures and 3×3 for energies, which are extrapolated from a Gaussian smearing of 0.2 eV. Each energy had a search for lower electronic states. rev-vdW-DF2's also tested for a magnet, and the other methods have spin only where it found one. In a bond or a structure the slab's atoms are marked (s) and the layer's (l), and z is from the slab's highest atom under the layer alone. Atoms count as bonded within 1.22 times the sum of their covalent radii plus 0.1 Å, and hollows of different stacking aren't told apart. Wavenumbers are with the slab held still, so by the reduced mass the stretch of a bond to one of its atoms is too low, by up to about half where that atom is much the lighter. The layer is held still too, so the stretch of a heavy atom's bond to one of its light atoms can be several times too low. The layer's copies are spectators, and whatever the equation names is added to them. Every structure has that same count, which stay whole on the slab but are arranged anew, and its energy is taken against the layer alone, as its own search arranged it, which needn't be the lowest way. What is added can squeeze the spectators into the rest of a small cell, which can cost more than on a wide face at this coverage. Only a metal atom that is added, bare or in a complex, may bond to spectators, and not if one of its ligands is their like. Any other bond to one counts as another species, and so as another step. Whether such a layer would form, or last at a process's temperature, isn't tested here. Each reactant and product is at its lowest found, in a cell of its own with the whole layer. But Cu(Me-amd)* was sought by landing the free molecule, so a lower form may lie behind a barrier. A path may pass through such a form, and the values still count from the given one.", "the_layer_alone_in_rev-vdW-DF2": {"copies_by_their_bonds": {"C to 1 Al": 10}, "it_rebuilds_the_face": "It moves atoms of the slab by up to about 0.9 Å."}, "search": "The learned potential PET-MAD began 18 scans and 40 guesses with the bonds half made, tried tops in 112 further arrangements of the spectators, and refined the lowest. A further search put DFT's top on the clean face among the spectators. DFT tried only the lowest few paths, and a lower one may exist. Moves between sites, of the spectators too, are taken to be faster than the step.", "known_errors": ["Against 15 barriers of small molecules on Ru, Rh, Ir and NiAl, derived from measurements (three are those of functionals that match molecular beams, one of them RPBE), the mean absolute error was 0.41 eV (46% of the mean size) in rev-vdW-DF2, 0.50 (55%) in r²SCAN+rVV10, 0.35 (39%) in optB88-vdW and 0.16 (18%) in RPBE. On average rev-vdW-DF2 put the 7 from the gas 0.56 eV (77%) too low, the 5 splittings on the surface 0.29 eV (31%) too low and the 3 recombinations 0.28 eV (22%) too high. In rev-vdW-DF2, 29 differences between them of over 0.2 eV (0.87 on average) were 58% off, and 86% had the right sign. So rev-vdW-DF2 missed our pass mark (0.2 eV and 25%, with differences under 50% off and 85% right in sign). RPBE met it. Trends between faces are barely tested. No measured case had a halogen, a precursor or a large ligand, or was on Mo or a silicide.", "In all 26 whole reactions that were checked against tabulated enthalpies (of metal halides, carbonyls and RuO₄), all four methods put the way from the gaseous precursor to the film too far uphill, by a mean 1.6 to 1.9 eV a molecule (47% to 57% of the mean size). Their spread doesn't show this error, and how it's shared among the steps is unknown.", "That check is of clean faces. Among spectators only two values were checked, water's binding among O on Ru and CO's barrier to burning among O on Rh (with 0.44 of a layer, against the measured 0.5), and the mean absolute error was 0.18 eV (20% of the mean size) in rev-vdW-DF2, 0.33 (37%) in r²SCAN+rVV10, 0.18 (21%) in optB88-vdW and 0.27 (30%) in RPBE. These are too few for a pass.", "A lower arrangement may exist. A fragment that is no step's reactant has seldom had such a start.", "Of 161 random states and tops on covered faces, a search twice as long from another seed found one lower by over 0.1 eV for 29 (18%), by 1.12 eV at most, and only a higher one for 25. It found one for 1 of the 2 that had none.", "In 14 random cases with no spin in the narrower cells, VASP's r²SCAN+rVV10 gave the saddles' heights over their two ends within 0.008 eV of this program's on average (1.0% of their mean size), and 0.04 eV at worst."], "outcome": "The top is a saddle that was converged on DFT's forces, with a negative curvature along its mode. DFT relaxations from its two sides gave the structures before and after it. Those could stop at 0.05 eV/Å, so either may be a shelf and no true minimum.", "top_above_the_reactants_eV": {"covered": {"rev-vdW-DF2": 1.59, "r²SCAN+rVV10": 1.96, "optB88-vdW": 1.56, "RPBE": 1.73, "range": "0.40 eV, 23% of their mean size (0.40 eV without RPBE)"}, "clean": {"rev-vdW-DF2": 0.68, "r²SCAN+rVV10": 0.56, "optB88-vdW": 0.64, "RPBE": 1.3}}, "top_above_the_free_molecule_eV": {"covered": {"rev-vdW-DF2": -1.91, "r²SCAN+rVV10": -2.34, "optB88-vdW": -1.97, "RPBE": 0.27, "range": "2.61 eV, 161% of their mean size (0.43 eV without RPBE)", "signs": "differ, but only by RPBE's"}, "clean": {"rev-vdW-DF2": -3.74, "r²SCAN+rVV10": -4.27, "optB88-vdW": -3.85, "RPBE": -2.11}}, "rise_of_the_top_from_the_clean_face_eV": {"rev-vdW-DF2": 1.83, "r²SCAN+rVV10": 1.93, "optB88-vdW": 1.88, "RPBE": 2.38, "range": "0.55 eV, 27% of their mean size (0.10 eV without RPBE)", "signs": "agree"}, "entrance": "PET-MAD pressed the molecule through the layer onto the slab and lifted it off in several ways, and DFT relaxed only the highest point of the lowest one or two, with the height of its centre held and springs that keep its bonds from stretching far, which can raise it. A point whose layer then moved by over 0.8 Å is passed over, so the easiest way in may be lower. It lay 4.0 Å from the slab, and at -0.84 eV against the free molecule in rev-vdW-DF2. So no clear barrier over the gas was seen, but the potential may hide one further in. The layer moved by up to 0.7 Å in that relaxation, so a point further in may lie higher.", "rates": {"about": "By transition-state theory, at kT/h over the highest in free energy of the top and the two sides, with no tunnelling, diffusion or count of equivalent paths. Where two fragments meet, a constant is per site, and is to be multiplied by both coverages. The adsorbate's atoms vibrate harmonically on a rigid slab, with imaginary modes and those under 50 cm⁻¹ raised to that, which understates the entropy of what is loosely bound. They leave out the layer's own vibrations and the entropy of its arrangements. The products apart have no energy here, so no rise to them is counted.", "°C": [200, 300, 400], "forward": {"rev-vdW-DF2_zero_point_change_to_the_top_eV": -0.21, "rev-vdW-DF2_prefactor_over_the_top_at_300_°C_per_s": "7.1e+12", "log10_rate_constant_per_s": {"rev-vdW-DF2": [-1.9, 0.7, 2.6], "r²SCAN+rVV10": [-5.9, -2.6, -0.2], "optB88-vdW": [-1.7, 0.9, 2.8], "RPBE": [-3.5, -0.6, 1.5], "range": [4.2, 3.5, 3.0], "range_without_RPBE": [4.2, 3.5, 3.0]}}, "from_the_gas": {"about": "Of an ideal gas that is trapped at every collision, and then either leaves or takes this step, on 15 sites a nm². It assumes a free way to where the path begins, which may be a ready hole in the layer, so the real chance may be orders of magnitude lower.", "collisions_per_site_and_s_at_10_Pa": [6600.0, 6000.0, 5600.0], "log10_chance_per_collision_if_the_way_in_is_free": {"rev-vdW-DF2": [0.0, 0.0, 0.0], "r²SCAN+rVV10": [0.0, 0.0, 0.0], "optB88-vdW": [0.0, 0.0, 0.0], "RPBE": [-9.6, -9.1, -8.7], "range": [9.6, 9.1, 8.7], "range_without_RPBE": [0.0, 0.0, 0.0]}}}, "in_rev-vdW-DF2": {"apart": {"Cu(Me-amd)*": "Cu to 4 Al and 1 Cu; N to 1 Al", "H*": "H to 2 Al"}, "along_the_path": {"before": {"eV_against_the_top_on_the_structures_mesh": -1.5, "parting_C13–H15_Å": 1.1, "bonded": "Cu to 4 Al and 1 Cu; N to 1 Al"}, "top": {"eV_against_the_top_on_the_structures_mesh": 0.0, "parting_C13–H15_Å": 1.87, "bonded": "Cu to 4 Al and 1 Cu; N to 1 Al; H to 1 Al"}, "after": {"eV_against_the_top_on_the_structures_mesh": -1.31, "parting_C13–H15_Å": 2.59, "bonded": "Cu to 4 Al and 1 Cu; N to 1 Al; C to 1 Al; H to 3 Al"}}, "at_the_top": {"bonds_to_the_slab_Å": {"Cu1–Cu(s)": [2.39], "Cu1–Al(s)": [2.41, 2.5, 2.65, 2.75], "N12–Al(s)": [2.05], "H15–Al(s)": [1.7]}, "own_bonds_Å": {"Cu1–N6": 1.94, "C2–N6": 1.46, "N6–C7": 1.31, "C7–C8": 1.5, "C7–N12": 1.38, "N12–C13": 1.34}, "bader_charge_e": -1.58, "bader_charges_e": {"Cu1": -0.44, "C2": 0.33, "N6": -1.13, "C7": 1.0, "C8": 0.01, "N12": -1.37, "C13": 0.43}, "work_function_eV": {"the_layer_alone": 4.59, "with_it": 3.77}, "wavenumbers_cm-1": "725i 74 86 107 116 120 127 152 161 179 220 259 287 339 381 387 525 553 622 645 753 804 917 978 999 1069 1080 1111 1147 1247 1333 1349 1389 1418 1425 1440 1445 1455 1463 1534 2914 2939 2964 2996 3009 3056 3078 3120", "to_the_nearest_spectators_Å": ["H5–H(l) 2.04", "H14–H(l) 2.07", "H5–H(l) 2.25"], "structure_Å": "Cu1 0.00 0.00 0.78; C2 -0.79 -0.49 3.68; H3 -1.08 -1.43 4.17; H4 -0.32 0.17 4.44; H5 -1.69 0.01 3.32; N6 0.12 -0.73 2.57; C7 1.26 -1.33 2.81; C8 1.70 -1.72 4.19; H9 0.87 -2.23 4.72; H10 2.56 -2.39 4.16; H11 1.95 -0.83 4.79; N12 2.06 -1.66 1.73; C13 3.40 -1.57 1.87; H14 4.01 -2.26 1.29; H15 3.63 -0.16 0.66; H16 3.85 -1.10 2.74; Cu(s) 0.67 -0.05 -1.51; Al(s) -1.64 -0.86 -0.76; Al(s) -0.47 2.05 -0.57; Al(s) 1.39 -2.06 -0.16; Al(s) 2.30 1.35 0.10; Al(s) 4.33 -0.78 -0.77; H(l) -2.21 1.49 2.02; H(l) 5.89 -2.92 1.87; H(l) -2.98 -1.42 2.15"}}, "doubts": ["Some of these results are doubtful; see the notes after them."], "notes_on_the_results": {"doubts": ["Cu(Me-amd)*, with the layer, moves an atom of the slab by about 1.08 Å, so it doesn't simply lie on the face as that was cut.", "In rev-vdW-DF2 1 of 5 starts of Cu(Me-amd)* on the clean face didn't stay as they were. The lowest of those became Cu* + Me-amd*, 0.28 eV below the given state, which may be short-lived.", "H*, with the layer, moves an atom of the slab by about 0.9 Å, so it doesn't simply lie on the face as that was cut.", "The top, with the layer, moves an atom of the slab by about 0.9 Å, so it doesn't simply lie on the face as that was cut.", "The clean face's top moves an atom of the slab by 1.03 Å, so it doesn't simply lie on the face as that was cut."]}, "run_times": ["a search for a fragment's layers with the learned potential PET-MAD (168 atoms): 4,429 s on 16 vCPUs (AMD EPYC).", "anneals by molecular dynamics, and relaxations with a learned potential, and not DFT (128 atoms): 102 s on one shared H100.", "relaxations with a learned potential, and not DFT (128 atoms): 1 s on one shared H100.", "rev-vdW-DF2 relaxation of a slab in our DFT code, 5 runs (128 atoms): 74 to 1,224 s each on 16 vCPUs (AMD EPYC, Intel Xeon).", "rev-vdW-DF2 single point on a slab in our DFT code, with a search for lower electronic states, 4 runs (128 to 144 atoms): 90 to 412 s each on 16 vCPUs (AMD EPYC, Intel Xeon).", "a search for a fragment's poses with the learned potential PET-MAD (104 atoms): 930 s on 16 vCPUs (AMD EPYC).", "a search for a step's saddles with the learned potential PET-MAD, 3 runs (104 to 144 atoms): 2,199 to 2,666 s each on 16 vCPUs (AMD EPYC, Intel Xeon).", "a search for a fragment's poses among spectators with the learned potential PET-MAD (144 atoms): 5,022 s on 16 vCPUs (Intel Xeon).", "rev-vdW-DF2 search for a saddle and its ends in our DFT code, with the learned potential PET-MAD choosing the steps, 3 runs (144 atoms): 770 to 1,522 s each on 32 vCPUs (AMD EPYC, Intel Xeon).", "r²SCAN+rVV10 single point on a slab in our DFT code, with a search for lower electronic states, 2 runs (128 to 144 atoms): 178 to 405 s each on 16 vCPUs (AMD EPYC, Intel Xeon).", "optB88-vdW single point on a slab in our DFT code, with a search for lower electronic states, 2 runs (128 to 144 atoms): 42 to 81 s each on 16 vCPUs (Intel Xeon).", "RPBE single point on a slab in our DFT code, with a search for lower electronic states, 2 runs (128 to 144 atoms): 58 to 181 s each on 16 vCPUs (Intel Xeon).", "rev-vdW-DF2 force constants of an adsorbate by finite differences in our DFT code, 3 runs (144 atoms): 871 to 3,170 s each on 16 vCPUs (AMD EPYC, Intel Xeon)."]}